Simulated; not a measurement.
{"formula": "Ba4Zr3TiO12", "space_group": "I4mm", "property": "surface energy and band edges", "of": {"face": "(1 0 1)", "terminations": ["half a plane of O, with Ba2Zr2O2 at 1.47 Å, 4 O at 2.98 Å and Ba2ZrTiO2 at 4.41 Å beneath it as cut", "half a plane of O, with Ba2ZrTiO2 at 1.47 Å beneath it as cut"]}, "method": {"name": "r²SCAN on a slab", "program": "dft"}, "notes": ["Those differ slightly, which adds to the error of any difference between the runs, and can by itself fail a check.", "The cut leaves half of one plane on each side, and a face that ends in a whole plane can have very different values.", "The cut breaks 24.6 Ba–O (2.91 to 2.97 Å), 6.1 Zr–O (2.08 to 2.14 Å) and 2.0 Ti–O (2.11 Å) bonds per nm², for the two new faces together.", "The slab's two sides differ, so its energy and stress are their means, and any pair of numbers is in the order of the terminations.", "The slab is bare and stoichiometric. A learned potential (PET-OMat) chose its cut.", "The remaining notes are on the crystal's structure and ground state.", "In a wide-gap oxide of Ti, V, Nb, Ta, Mo or W, the gap in r²SCAN is typically 0 to 15% below the measured edge of absorption, by our tests."], "caution": "Some of these results are doubtful; see the notes after them.", "values": {"mean_surface_energy_J_per_m2": null, "ionisation_energy_eV": null, "electron_affinity_eV": null}, "structure": {"cell": {"a": 8.302, "c": 8.323}, "sites": [["Ba", "8c", 0.2495, 0.2495, 0], ["Zr", "2a", 0, 0, 0.2465], ["Zr", "4b", 0, 0.5, 0.2521], ["Ti", "2a", 0, 0, 0.7446], ["O", "2a", 0, 0, -0.0012], ["O", "2a", 0, 0, 0.5141], ["O", "4b", 0, 0.5, 0.0032], ["O", "8d", 0.2421, 0, 0.7533], ["O", "8d", 0.25, 0, 0.2558]], "relaxed_in": "r²SCAN", "starting_structure": "an ordered model of a disordered alloy, made by putting other elements into a structure from the Materials Project or the Crystallography Open Database and relaxing it with the learned potential PET-OMat", "slab": {"atoms": 60, "thickness_A": 17.6, "surface_cell": {"a": 7.2, "b": 7.2, "gamma": 70.5}}}, "ground_state": {"method": "r²SCAN", "program": "dft", "energy_above_hull_meV_per_atom": 10, "magnetic_order": "none"}, "notes_on_the_results": {"notes": ["As cut, the slab has an electric field inside, from a polar cut or from charge that passes between its sides, and it wasn't relaxed. Another termination of this face needn't have one. Such a field tilts a slab's levels, and makes its energy depend on its thickness. So its figures are unreliable, and none is given as a value."], "on_the_method": {"known_error": "None applies, since it gives no value."}}, "run_times": {"this_property": ["The learned potential PET-OMat, first guess at the structure, which DFT may not use (20 atoms): 8 s on 4 vCPUs (AMD EPYC).", "The learned potential PET-OMat, screening and relaxations of candidate slabs, 5 runs (at most 128 atoms): from 66 s (1 face) to 6.8 min (13 faces) on 16 vCPUs (AMD EPYC), summing to 13 min.", "r²SCAN single point, 18 runs: from 16 s (40 atoms, 9 k-points, cell with vacuum) to 8.3 min (120 atoms, 40 k-points, cell with vacuum) on 16 vCPUs (AMD EPYC), summing to 24 min.", "r²SCAN single point, 6 runs: from 11 s (20 atoms, 45 k-points) to 26 s (20 atoms, 48 k-points) on 4 vCPUs (AMD EPYC), summing to 93 s.", "r²SCAN relaxation in a fixed cell, 4 runs (cell with vacuum): from 33 s (40 atoms, 9 k-points, 7 steps) to 74 s (100 atoms, 4 k-points, 9 steps) on 16 vCPUs (AMD EPYC), summing to 3.5 min.", "r²SCAN single point with band energies, 2 runs (9 k-points, cell with vacuum): 47 s (60 atoms, bands at 20 k-points) and 1.9 min (100 atoms, bands at 16 k-points) on 16 vCPUs (AMD EPYC).", "r²SCAN single point with band energies (20 atoms, 3×3×3 k-mesh, bands at 1 k-point): 9 s on 4 vCPUs (AMD EPYC).", "HSE06 single point with band energies (20 atoms, 3×3×3 k-mesh, bands at 1 k-point): 34 s on 16 vCPUs (AMD EPYC).", "HSE06 single point, 2 runs (4 k-points, cell with vacuum): 7.6 min (40 atoms) and 16 min (60 atoms) on 16 vCPUs (AMD EPYC).", "r²SCAN single point, 2 runs (100 atoms, cell with vacuum): 1.7 min (9 k-points) and 5.8 min (49 k-points) on 16 vCPUs (AMD EPYC).", "Together these used 20 vCPU-hours.", "These runs were for 7 cuts of its faces together."]}}